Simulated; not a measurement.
{"material": "amorphous Ge₂₆Te₄₉S₂₅", "nominal_atomic_percent": {"Ge": 26.0, "S": 25.0, "Te": 49.0}, "how_its_cells_were_made": "A learned potential (a NEP) cooled 6 melts of about 100 atoms (starting temperature 1200 K) at 0.7 K/ps, under 0.3 GPa, and another, PET-MAD, annealed them. VASP, in r²SCAN+rVV10 without spin, then relaxed each glass's atoms and volume at 0 K. The melts were cooled under a load, which was chosen to bring six trial glasses near their measured densities. So fast a quench leaves more disorder than a real glass has, and the composition may really crystallise or unmix.", "cells": 6, "density": {"method": "The volume that VASP's r²SCAN+rVV10 gave after the learned potential's quench.", "known_error": "It was about 4% under the measured density in 32 chalcogenide glasses and films.", "g_per_cm3": 4.62}, "thermal_conductivity": {"method": "Calculated by the harmonic theory of Allen and Feldman, in r²SCAN+rVV10 without spin, by our plane-wave PAW DFT code. That relaxed each cell's atoms again at its volume, to 0.003 eV/Å, and found its force constants by perturbation theory, at 300 eV and Γ. They were interpolated to 4×4×4 wavevectors, with the long-ranged forces of the Born charges. A mode's diffusivity sums its couplings to the others by the heat flux, and we gave that sum's delta function a Gaussian's standard deviation of 0.39 to 0.4 meV, which is four spacings of the lower half of the modes. The modes have Bose–Einstein statistics, and the structure is frozen at every temperature. Anharmonicity, the long free paths of sound waves, any electrons' heat and a film's interfaces are left out.", "known_error": "It usually reads low, and it failed its check on changes. For about 35 chalcogenide glasses and films at room temperature, it gave a median of about 0.75 of the measured value, and 0.6 to 1.15 for eight in ten. Most bulk selenides read about 0.7, as did Ge₂Sb₂Te₅, the best-measured film, while one laboratory's films and two Te-rich glasses mostly read high. It followed the changes among bulk Ge–Ga–Se glasses, but among like tellurides it did worse than assuming none. Other temperatures are unchecked, and many such glasses soften or crystallise below 600 K.", "numerical_tests": "In tests on about ten chalcogenide cells, another k-point moved the value at 300 K by up to 4%, and the recommended 500 eV by about 1% at most. Leaving out the Born charges' forces lowered it by 2 to 6%. VASP's force constants, with our own sum, gave 7% more in one cell. Twice the atoms moved GeSe₂'s by −1 ± 3%.", "cautions": ["Some of these results are doubtful; see the notes after them."], "at_300_k_w_per_m_k": 0.127, "its_standard_error_over_the_cells": 0.003, "by_cell_at_300_k_w_per_m_k": {"1": 0.131, "2": 0.129, "3": 0.126, "4": 0.115, "5": 0.135, "6": 0.125}, "thermal_diffusivity_at_300_k_mm2_per_s": 0.105, "by_temperature_w_per_m_k": {"100 K": 0.116, "150 K": 0.122, "200 K": 0.125, "250 K": 0.126, "300 K": 0.127, "400 K": 0.128, "500 K": 0.128, "600 K": 0.128}, "notes_on_the_results": {"cautions": ["In cells 2 and 5, some interpolated modes away from Γ are imaginary, and are left out."]}}, "minimum_thermal_conductivity": {"method": "Cahill and Pohl's formula, for comparison, with the speeds of sound from Voigt's averages of VASP's r²SCAN+rVV10 elastic constants. For those a learned potential proposed how the ions follow a strain.", "known_error": "It reads high. For about 35 chalcogenides, the value at 300 K was a median 1.3 times the measured one, and 1.1 to 2.1 for eight in ten. Such cells' Young's moduli average about 14% under the measured ones, so the speeds are probably a little low.", "longitudinal_and_transverse_speeds_km_per_s": [2.36, 1.33], "at_300_k_w_per_m_k": 0.27, "at_high_temperature_w_per_m_k": 0.28}, "thermodynamics": {"method": "Our harmonic sums over the same r²SCAN+rVV10 modes of our DFT code, at constant volume.", "known_error": "They weren't checked against measurements. They leave out anharmonicity, expansion, the glass transition and the configurational entropy.", "heat_capacity_j_per_g_k": {"100 K": 0.193, "150 K": 0.227, "200 K": 0.245, "250 K": 0.256, "300 K": 0.262, "400 K": 0.269, "500 K": 0.272, "600 K": 0.274}, "vibrational_entropy_at_300_k_j_per_k_and_mole_of_atoms": 41.7, "zero_point_energy_mev_per_atom": 27.8}, "vibrations": {"method": "Our sums over the same harmonic r²SCAN+rVV10 modes and Allen–Feldman diffusivities of our DFT code, with the cells pooled. A participation ratio is 1 where all atoms share a mode's energy equally.", "known_error": "They weren't checked against measurements. In four cells of various glasses, VASP's wavenumbers agreed within about 5 cm⁻¹ (root mean square). So small a cell describes the lowest band poorly, and overstates a localised mode's participation ratio.", "columns": ["per cent of the modes", "their mean diffusivity in mm²/s", "per cent of the conductivity at 300 K", "their mean participation ratio at Γ", "per cent of the infrared intensity at Γ, by the Born charges of every cell"], "by_wavenumber_per_cm": {"0 to 50": [18.2, 0.27, 49.6, 0.34, 2.7], "50 to 100": [25.9, 0.136, 35.4, 0.37, 7.9], "100 to 150": [15.7, 0.054, 8.3, 0.23, 10.0], "150 to 200": [13.8, 0.023, 3.1, 0.13, 7.9], "200 to 250": [9.2, 0.015, 1.3, 0.07, 10.1], "250 to 300": [1.7, 0.004, 0.1, 0.03, 4.5], "300 to 350": [5.2, 0.014, 0.6, 0.06, 20.6], "350 to 400": [9.1, 0.022, 1.5, 0.09, 33.4], "400 to 450": [1.3, 0.007, 0.1, 0.06, 2.8]}}, "dielectric_response": {"method": "Perturbation theory in r²SCAN+rVV10 by our DFT code, on one shifted k-point, with the ions' part from the harmonic modes at Γ. One soft mode can dominate that part in a cell, so these are medians over every cell.", "known_error": "These weren't checked against measurements, and defect levels in a quenched cell's gap can inflate them. In 99 chalcogenide cells the electronic constant was a median 6% above that of a method in VASP, and the static one 9%. In every cell, the program warned that the k-points may be too few for this response.", "electronic_dielectric_constant": 11.2, "static_dielectric_constant": 18.5, "mean_born_charges_e": {"Ge": 2.45, "S": -1.88, "Te": -0.33}}, "run_times": ["r²SCAN+rVV10 relaxation, perturbation theory with a field and Allen–Feldman sums in our DFT code, 6 runs (100 atoms): 978 to 1,050 s each on 16 vCPUs (AMD EPYC)."]}